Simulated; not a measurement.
{"formula": "KSnS4", "space_group": "P2_1/c", "property": "Bader charges", "method": {"name": "r²SCAN+rVV10, with Bader's analysis of the density", "program": "our DFT code", "known_error": "In our tests on over 100 crystals, our DFT code's and VASP's mean charges of an element differed by 0.01 e in the median, and by about 0.3 e at most, in perchlorates, where our DFT code's match a calculation with all the electrons."}, "notes": ["Sites are numbered by element in the order of the structure's list, and are given only where an element's atoms differ by 0.05 e or more.", "A Bader charge is not an oxidation state: in a salt it's usually smaller, and in an alloy it also counts how the atoms share the space.", "Our own script averages the atoms' charges, and gives any maximum of the density on a bond between two like atoms of a non-metal or metalloid to those atoms.", "The values leave out spin–orbit coupling.", "The remaining notes are on the crystal's structure and ground state.", "The gap in r²SCAN+rVV10 is typically 20 to 30% too narrow, by our tests."], "structure": {"cell": {"a": 9.532, "b": 10.031, "c": 14.329, "beta": 110.94}, "sites": [["K", "4e", 0.1269, 0.2274, 0.094], ["K", "4e", 0.3529, 0.6365, 0.203], ["Sn", "4e", 0.3088, 0.5001, 0.9045], ["Sn", "4e", 0.4861, 0.6729, 0.5162], ["S", "4e", 0.0024, 0.6434, 0.6935], ["S", "4e", 0.0388, 0.6563, 0.2307], ["S", "4e", 0.0427, 0.0573, 0.4028], ["S", "4e", 0.2108, 0.5671, 0.7171], ["S", "4e", 0.2415, 0.7249, 0.9649], ["S", "4e", 0.3456, 0.2287, 0.332], ["S", "4e", 0.4175, 0.0405, 0.0873], ["S", "4e", 0.4344, 0.1013, 0.5784]], "relaxed_in": "r²SCAN+rVV10", "starting_structure": "a calculated one from the Materials Project"}, "values": {"mean_charges_e": {"K": 0.85, "Sn": 1.64, "S": -0.62}, "charges_of_unlike_sites_e": {"S1": -0.05, "S2": -0.09, "S3": -0.5, "S4": -0.47, "S5": -0.95, "S6": -0.95, "S7": -0.95, "S8": -1.03}, "mean_basin_volumes_Å3": {"K": 22.2, "Sn": 16.1, "S": 29.7}}, "ground_state": {"method": "r²SCAN+rVV10", "program": "our DFT code", "energy_above_hull_meV_per_atom": 0, "magnetic_order": "none"}, "run_times": {"this_property": ["Our DFT code, r²SCAN+rVV10 single point with Bader charges (48 atoms, 36 k-points): 71 s on 16 vCPUs (Intel Xeon)."]}}